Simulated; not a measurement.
{"formula": "Zr2Ni2InSb", "space_group": "Pm", "property": "orbital make-up of the electronic states", "method": {"name": "r²SCAN, with Löwdin's projections of the states", "program": "our DFT code", "known_error": "In our tests on 61 crystals, our DFT code and VASP agreed within 0.05 eV on a centre and 1 point on a share nine times in ten, but another choice of orbitals often changes a share by 10 to 60% of itself, and typically moves a centre by 0.1 eV, or by 0.3 for an early metal's d and 0.7 for a metal's p."}, "notes": ["Our DFT code projects the states on free atoms' orbitals, made orthogonal by Löwdin's method, and our own script averages over energy, so counts and shares are approximate.", "A shell's centre is the mean energy of the middle 80% of its filled states, over all its element's atoms, and its marks are the means around their 10% and 90% points. Its count includes its share of the bonds, so a formally empty shell has one too.", "Energies are from the valence-band top, and states are counted down to −12 eV, or −17 for Zr 4d, In 5s, In 5p, Sb 5s and Sb 5p. A shell may have gaps between its marks, so its centre is a mean and needn't be a level. Weight in a distant band can pull a mark far out, and the centre too.", "The shares of the highest filled and the lowest empty state are means over any states that are degenerate with them. Those within 0.3 eV can differ, since a flatter band nearby can outweigh that state.", "The rest of the states lies in shells that aren't named, such as most elements' outer s, or in no orbital, as between the atoms. Most metals' empty p shells aren't projected on, so their neighbours' counts and shares take in part of that weight.", "These states are calculated without spin–orbit coupling, which would split In 5p and Sb 5p.", "The remaining notes are on the crystal's structure and ground state.", "In an intermetallic compound, boride, carbide or silicide of a transition metal, the gap in r²SCAN can be too wide as well as too narrow."], "caution": "The crystal's structure or ground state is in some doubt; see the notes after the results.", "values": {"filled_shells": {"Zr 4d": {"electrons_per_atom": 3.1, "centre_eV": -2.07, "lower_mark_eV": -5.3, "upper_mark_eV": -0.4}, "Ni 3d": {"electrons_per_atom": 8.8, "centre_eV": -2.13, "lower_mark_eV": -3.2, "upper_mark_eV": -1.3}, "In 5s": {"electrons_per_atom": 1.2, "centre_eV": -5.82, "lower_mark_eV": -7.0, "upper_mark_eV": -2.9}, "In 5p": {"electrons_per_atom": 2.6, "centre_eV": -1.88, "lower_mark_eV": -4.5, "upper_mark_eV": -0.3}, "Sb 5s": {"electrons_per_atom": 1.5, "centre_eV": -10.36, "lower_mark_eV": -10.9, "upper_mark_eV": -7.3}, "Sb 5p": {"electrons_per_atom": 3.7, "centre_eV": -3.7, "lower_mark_eV": -5.4, "upper_mark_eV": -1.2}}, "shares_within_0.3_eV_of_the_valence_band_top_percent": {"Zr 4d": 54, "In 5p": 26, "Ni 3d": 12, "Sb 5p": 2, "the rest": 6}, "shares_within_0.3_eV_of_the_conduction_band_bottom_percent": {"Zr 4d": 43, "Ni 3d": 36, "In 5p": 9, "Sb 5p": 8, "the rest": 4}, "shares_of_the_highest_filled_state_percent": {"Zr 4d": 55, "In 5p": 29, "Ni 3d": 7, "Sb 5p": 3, "the rest": 6}, "shares_of_the_lowest_empty_state_percent": {"Ni 3d": 41, "Zr 4d": 41, "Sb 5p": 9, "In 5p": 7, "the rest": 3}}, "structure": {"cell": {"a": 10.586, "b": 4.327, "c": 10.586, "beta": 109.49}, "sites": [["Zr", "1a", 0, 0, 0], ["Zr", "1a", 0.2359, 0, 0.7529], ["Zr", "1a", 0.4903, 0, 0.4993], ["Zr", "1a", 0.7424, 0, 0.2448], ["Zr", "1b", 0.1195, 0.5, 0.3766], ["Zr", "1b", 0.3633, 0.5, 0.1222], ["Zr", "1b", 0.6144, 0.5, 0.8781], ["Zr", "1b", 0.8707, 0.5, 0.6198], ["Ni", "1a", 0.2496, 0, 0.5067], ["Ni", "1a", 0.4988, 0, 0.257], ["Ni", "1a", 0.7463, 0, 0.9983], ["Ni", "1a", 0.9857, 0, 0.7461], ["Ni", "1b", 0.1152, 0.5, 0.1258], ["Ni", "1b", 0.3673, 0.5, 0.872], ["Ni", "1b", 0.6157, 0.5, 0.6239], ["Ni", "1b", 0.8617, 0.5, 0.3655], ["In", "1a", 0.2433, 0, 0.2517], ["In", "1a", 0.49, 0, 0.0003], ["In", "1a", 0.9923, 0, 0.4958], ["In", "1b", 0.1145, 0.5, 0.8731], ["Sb", "1a", 0.744, 0, 0.7498], ["Sb", "1b", 0.366, 0.5, 0.6285], ["Sb", "1b", 0.6173, 0.5, 0.3726], ["Sb", "1b", 0.8713, 0.5, 0.1226]], "relaxed_in": "r²SCAN", "starting_structure": "a calculated one from the Open Quantum Materials Database"}, "ground_state": {"method": "r²SCAN", "program": "our DFT code", "energy_above_hull_meV_per_atom": 18, "magnetic_order": "none"}, "notes_on_the_results": {"notes": ["The remaining notes are on the crystal's structure and ground state.", "The crystal lies 18 meV per atom above another structure of this formula, one from OQMD in space group I-42d.", "The ground state's band edges weren't searched for again with spin–orbit coupling, so its gap with that may be too wide."]}, "run_times": {"this_property": ["Our DFT code, r²SCAN single point with density of states (24 atoms, 63 k-points, 468-point k-mesh for the density of states): 3.3 min on 16 vCPUs (AMD EPYC)."]}}